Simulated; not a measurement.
{"film": "amorphous In–Ga–Zn oxide (In:Ga:Zn = 1:1:2)", "defect": "an oxygen vacancy", "method": "Plane-wave PAW DFT in VASP 6.6.1, with the potentials In_d, Ga_d_GW, Zn, O and H, at 450 eV, in a periodic amorphous cell of about 72 metal atoms, made self-consistent at the one k-point (¼, ¼, ¼). Each run begins with a rough one in PBEsol, which in a charged cell gives a BRMIX warning, as it starts from neutral atoms. Every run is a single point at a structure that r²SCAN relaxed in our DFT code, in a cell that a learned potential had quenched. A defect's structure is a minimum from a search about one site. It needn't be the lowest there, nor its charge the stable one. The cell has one defect for about 100 O, and a uniform background cancels any charge. Its O are matched to the perfect film's by the least movement, which also names any vacant site, and a distance from the defect is from the nearest of that site and its H. r²SCAN and LAK are meta-GGAs, and HSE06 is a screened hybrid. A shift is a core electron's binding energy, as XPS sees it, less its element's mean in the perfect cell. An initial-state shift has no hole, and is that of the depth of r²SCAN's 1s level, for the metals too. A shift with the hole comes from the cost in total energy of taking an electron from one atom's O 1s, In 3d, Ga 2p or Zn 2p shell and out of the cell, while the valence electrons relax, without spin, and the atoms and the other core electrons are held. That cost less the 1s level's depth is set against its mean over eight O, or two atoms of that metal, drawn at random from the perfect cell, and the difference is added to the initial-state shift. A defect's cell is aligned with the perfect one on the levels of the half of the atoms that lie furthest from the defect. The atoms described are any hydroxyl's O, the nearest metal to any H on metal and, where electrons are trapped, the nearby metal or pair of metals whose spheres gain most s electrons in r²SCAN. Beside an H, those must also match the metals that hold the electrons in our DFT code. If that leaves no O or no metal, the most changed one is added, which is that within 4 Å whose 1s level the defect moves most, up or down. In, Ga and Zn count as bonded to O within 2.65, 2.35 and 2.5 Å, and to H within 2.45, 2.2 and 2.25, and H to O within 1.3.", "film's_making": "The film is modelled by 8 cubic, periodic and stoichiometric cells of 162 atoms, with no surface and no hydrogen of their own. A learned potential cooled each from a melt, at 30 K/ps from 1,900 to 700 K, at no pressure. Most compositions were cooled more slowly, but those like this one then tend to crystallise. r²SCAN relaxed the cells to zero pressure, though a cube keeps a shear stress of about 1 GPa, and aged them: it put a vacancy (neutral, and +2) or a proton at each O, or a hydride beside each metal atom, relaxed, undid that and relaxed again, and kept any form that was over 0.04 eV lower with no O–O or metal–metal bond. A wider search can still find lower ones. A sputtered or ALD film isn't made so, and its structure may differ.", "known_errors": "An initial-state shift can have the wrong sign beside a defect: in our first 450 or so defects, r²SCAN's hole added 0.4 to 1.0 eV at a hydroxyl, and took 0.3 to 1.0 eV from a metal with trapped electrons, 0.2 ± 0.1 from a hydride's metal and 0.1 ± 0.2 from an O beside a vacancy. Beside a charged defect that was alone, with no free carriers, the shifts would be roughly 0.2 eV higher for each positive charge and lower for each negative one, which can be 100% of them, and that isn't added. The few drawn atoms leave the zero of the shifts with a hole unsure by about 0.04 eV, or 8% of a shift of 0.5 eV. In five defects' cells, a cutoff of 600 eV or four k-points moved r²SCAN's shifts by at most 0.01 eV, or 2% of their mean size. Between gases, such shifts were within about 5% of those of PySCF with all electrons, though each metal had only two or three gases. No larger cell was tried, and no second code has repeated a film.", "lab_check": "Against hydroxyls' measured O 1s shifts in eight crystalline hydroxides and oxyhydroxides, r²SCAN's were 14% (0.16 eV) off on average, mostly too small, which passes our bar of 25%. LAK's and HSE06's were 12% off. In amorphous InGaZnO₄, ZnGa₂O₄ and ZnAl₂O₄, seven separations of O 1s from a metal's line, less the same in that metal's own oxide, were 92% (0.23 eV) off in r²SCAN, which misses that bar, though the sources themselves scatter by 0.1 to 0.3 eV. The shifts of metal–metal bonds in GaSe and InSe had the right sign and were 33% too small, but are too few for a test. No shift at a vacancy or a hydride was checked.", "series": "XPS shifts: oxygen vacancies in amorphous In–Ga–Zn oxide (In:Ga:Zn = 1:1:2)", "cell": {"name": "cell 1, site 112", "atoms_with_no_defect": "In18 Ga18 Zn36 O90", "side_Å": 12.81, "film's_density_g/cm³": 5.67}, "charge": "+2", "metals_about_the_vacant_site_in_the_perfect_film": "In2Ga", "atoms_within_4_Å_of_the_defect_or_described_below,_by_their_numbers_in_this_cell,_xyz_in_Å": "the vacant site: 0.00 0.00 0.00; In 13: -0.80 -0.07 2.07; O 88: 0.43 1.64 1.71; O 119: 0.81 -1.45 1.80; Ga 20: 1.10 2.20 0.11; In 5: 0.83 -2.32 -0.05; O 153: -1.15 -2.33 -0.46; O 160: 2.00 1.31 -1.18; O 140: -0.37 3.10 -0.63; Zn 36: 3.33 -0.02 -0.71; O 97: 2.79 -1.89 -0.65; O 152: -2.32 1.54 2.04; O 110: -2.44 -1.57 2.17; O 150: -2.65 1.60 -1.98; O 123: -1.01 -0.71 -3.54; In 7: -1.87 3.27 0.95", "about_this_form": ["The film doesn't go back once this defect is undone, so its changes include a lasting rearrangement."], "atoms": [{"line": "O 1s of atom 119", "is": "the most changed O within 4 Å", "neighbours_(and_how_many_O_each_metal_has)": "Zn at 1.96 Å (4 O), In at 2.05 Å (4 O), In at 2.14 Å (5 O)", "from_the_defect_Å": 2.45, "in_the_perfect_film": "Zn at 1.91 Å (4 O), In at 2.05 Å (5 O), In at 2.26 Å (6 O)", "moved_from_there_Å": 0.47, "initial-state_shift_in_r²SCAN_eV": -0.28, "of_which_the_change_from_the_perfect_film_eV": 0.56, "shift_with_the_hole_eV": {"r²SCAN": -0.51, "LAK": -0.5, "HSE06": -0.5}}, {"line": "In 3d of atom 5", "is": "the most changed metal within 4 Å", "neighbours": "O at 2.03, 2.05, 2.05 and 2.09 Å; nearest metal In at 3.27 Å", "from_the_defect_Å": 2.46, "in_the_perfect_film": "O at 2.05, 2.09, 2.13, 2.13 and 2.20 Å; nearest metal Zn at 3.18 Å", "moved_from_there_Å": 0.28, "initial-state_shift_in_r²SCAN_eV": -0.17, "of_which_the_change_from_the_perfect_film_eV": 0.33, "shift_with_the_hole_eV": {"r²SCAN": -0.23, "LAK": -0.28, "HSE06": -0.16}}], "other_atoms_within_4_Å": {"columns": "the atom (and its neighbours), its distance from the defect in Å, its initial-state shift in r²SCAN, and the change in that from the perfect film, in eV", "rows": ["In 13 (5 O, was 6 O) 2.22 0.15 0.32", "O 88 (InGaZn, was In2GaZn) 2.41 0.15 -0.10", "Ga 20 (4 O) 2.46 0.30 0.13", "O 153 (In2Zn) 2.64 -0.47 0.02", "O 160 (Ga2Zn) 2.66 0.41 0.21", "O 140 (InGa2Zn) 3.19 0.86 0.27", "Zn 36 (4 O) 3.40 -0.10 0.00", "O 97 (InZn3) 3.43 0.45 0.14", "O 152 (In2Zn) 3.45 0.09 0.38", "O 110 (InZn3) 3.62 0.23 -0.12", "O 150 (GaZn2) 3.68 -0.11 0.18", "O 123 (InGaZn2) 3.75 -0.35 -0.28", "In 7 (5 O, was 6 O) 3.89 0.61 0.30"]}, "initial-state_shifts_in_r²SCAN_of_the_cell's_89_O": {"mean_change_from_the_perfect_film_of_the_10_within_4_Å_eV": 0.13, "greatest_eV": {"here": 0.86, "at_the_same_sites_in_the_perfect_film": 0.79}, "number_over_+0.8_eV": {"here": 1, "at_the_same_sites_in_the_perfect_film": 0}}, "rough_addition_to_the_shifts_beside_the_defect_if_it_were_alone,_with_no_background_or_free_carriers,_as_a_point_charge_in_the_film's_calculated_static_permittivity_eV": 0.45, "mean_seconds_for_one_hole_on_16_vCPUs,_with_the_last_two_starting_from_r²SCAN's_orbitals": {"the start in PBEsol": 262, "r²SCAN": 374, "LAK": 434, "HSE06": 2458}, "run_times": ["r²SCAN ground state, with core levels and field gradients, in VASP, 2 runs (161 to 162 atoms): 581 to 643 s each on 16 vCPUs (AMD EPYC).", "single points with a core hole in r²SCAN, then LAK, then HSE06, in VASP, 2 runs (161 atoms): 3,494 to 3,566 s each on 16 vCPUs (Intel Xeon).", "LAK ground state, with core levels and field gradients, in VASP (161 atoms): 676 s on 16 vCPUs (Intel Xeon).", "HSE06 ground state, with core levels and field gradients, in VASP (161 atoms): 2,417 s on 16 vCPUs (AMD EPYC)."]}